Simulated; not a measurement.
{"formula": "Co2Al5", "space_group": "P6_3/mmc", "property": "sound speeds, the Debye temperature, and rough estimates of the thermal conductivity", "method": {"name": "Christoffel's equation for sound, starting from the crystal as relaxed in r²SCAN+D3", "program": "dft", "run_in": "r²SCAN+D3", "by_quantity": ["Debye temperature, longitudinal speed of sound, transverse speed of sound: r²SCAN+D3, from the elastic constants"], "in_general": "The elastic constants, from strained cells in the ground state's own method, give the speeds and the Debye temperature. Cahill's model gives the conductivity of a glass, and Slack's formula a rough one for the crystal, with no scattering calculated and the anharmonicity guessed from Poisson's ratio. In our test on 51 measured crystals, with r²SCAN's elastic constants, Slack's was typically off by a factor of 2.6, either way. The ground state's own program gives the stresses. Our own scripts fit the elastic constants to them, and apply the published formulas."}, "values": {"longitudinal_sound_speed_of_a_polycrystal_in_km/s": 7.81, "shear_sound_speed_of_a_polycrystal_in_km/s": 4.68, "Debye_mean_of_the_sound_speeds_in_km/s": 5.17, "highest_sound_speed_in_any_direction_in_km/s": 8.1, "lowest_sound_speed_in_any_direction_in_km/s": 4.31, "acoustic_impedance_of_a_polycrystal_in_MRayl": 35.3, "Debye_temperature_from_the_elastic_constants_in_K": 650, "least_lattice_thermal_conductivity_at_300_K_by_Cahill's_model_in_W/(m_K)": 1.32, "lattice_thermal_conductivity_at_300_K_by_Slack's_formula_in_W/(m_K)": null}, "structure": {"cell": {"a": 7.572, "c": 7.482}, "sites": [["Co", "2c", "1/3", "2/3", 0.25], ["Co", "6h", 0.8734, 0.7468, 0.25], ["Al", "2a", 0, 0, 0], ["Al", "6h", 0.5322, 0.0644, 0.25], ["Al", "12k", 0.1941, 0.3882, 0.0605]], "relaxed_in": "r²SCAN+D3", "starting_structure": "a measured one from the Crystallography Open Database"}, "notes_on_the_results": {"notes": ["Sound, from the elastic constants by the DFT code's r²SCAN+D3: in a polycrystal 7.81 km/s lengthwise and 4.68 in shear, from a bulk modulus of 144 GPa, a shear modulus of 99.0 GPa and a density of 4.52 g/cm³. Its acoustic impedance is 35.3 MRayl.", "The three waves' speeds in km/s are 7.59, 4.96 and 4.31 along a; 8.10, 4.96 and 4.96 along c. Over all directions they range from 4.31 to 8.10.", "Debye temperature: 650 K, from a mean speed of 5.17 km/s, which is over the single crystal's directions and weights the slowest waves most.", "Cahill's model gives 1.32 W/(m K) at 300 K for the conductivity that its lattice would have as a glass, which is roughly the least that it could have.", "In r²SCAN+D3 it is a metal, whose electrons carry and scatter heat, so Slack's estimate is left out."]}, "run_times": {"this_calculation": ["r²SCAN+D3 relaxation in a fixed cell for the elastic constants, 4 runs (28 atoms, 9×9×9 k-mesh): from 30 s (3 steps) to 3.7 min (5 steps) on 16 vCPUs (AMD EPYC), summing to 8.5 min."]}}